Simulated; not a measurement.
{"material": "amorphous Zn₆₄Ga₃₆ oxide", "nominal_atomic_percent": {"Ga": 16.51, "O": 54.13, "Zn": 29.36}, "how_its_cells_were_made": "The learned potential PET-MAD-S 1.6 cooled 6 melts of about 97 atoms (starting temperature 2800 to 3200 K) at 62 to 71 K/ps, with its pressure corrected to DFT's, to 45% of their starting temperature, and then to 300 K in a few ps. VASP, in r²SCAN+rVV10 without spin, then relaxed each glass's atoms and volume at 0 K. Springs kept the hot anions from pairing. So fast a quench leaves more disorder than a real glass has, and the composition may really crystallise or unmix.", "cell": "Number 6 of 6. One cell's values scatter about the glass's.", "atoms_in_the_cell": {"Ga": 16, "O": 53, "Zn": 29}, "structure": {"method": "A learned potential's quench, last relaxed in r²SCAN+rVV10 by our DFT code.", "cubic_cell_side_angstrom": 10.599, "positions_angstrom": {"Ga": [[2.25, 6.59, 2.87], [4.74, 6.28, 5.35], [4.66, 0.84, 3.45], [1.68, 2.08, 3.06], [6.81, 0.65, 5.48], [4.69, 5.12, 0.33], [7.99, 6.01, 7.98], [9.79, 2.57, 1.06], [1.99, 7.38, 5.96], [5.29, 7.37, 8.37], [6.67, 5.95, 2.54], [3.09, 1.93, 8.28], [7.99, 8.98, 7.9], [8.23, 2.83, 7.06], [6.07, 0.98, 8.36], [2.8, 9.79, 1.89]], "O": [[1.64, 7.85, 4.19], [4.09, 9.64, 3.47], [7.91, 2.19, 5.32], [4.16, 0.18, 1.05], [5.96, 7.06, 3.88], [10.53, 0.07, 5.49], [2.59, 9.18, 6.32], [10.02, 0.97, 0.2], [6.29, 1.33, 2.8], [9.21, 0.25, 2.94], [8.2, 7.48, 6.79], [5.59, 6.49, 1.14], [3.55, 3.45, 7.45], [9.16, 6.54, 9.33], [9.53, 1.92, 8.0], [5.78, 4.83, 5.75], [6.82, 0.62, 9.98], [3.32, 6.33, 6.66], [7.31, 9.79, 4.53], [6.23, 5.73, 8.37], [4.33, 0.59, 8.3], [6.88, 8.3, 9.19], [8.72, 3.05, 2.43], [8.89, 4.51, 7.35], [8.79, 5.05, 4.46], [9.61, 8.53, 0.94], [0.59, 5.86, 2.4], [2.76, 2.42, 10.07], [6.11, 4.28, 3.03], [1.16, 4.75, 9.13], [3.9, 5.97, 9.47], [5.52, 3.45, 0.39], [1.63, 0.2, 3.04], [1.47, 9.89, 0.55], [1.67, 0.67, 8.31], [4.99, 0.73, 5.33], [7.15, 10.53, 7.2], [9.26, 3.64, 10.29], [0.48, 6.64, 6.62], [9.1, 7.79, 4.15], [3.5, 5.78, 3.98], [1.55, 7.96, 9.07], [9.54, 9.72, 8.59], [5.39, 7.9, 6.41], [8.22, 6.32, 1.64], [3.53, 2.31, 3.09], [4.26, 8.65, 9.3], [6.56, 2.63, 7.76], [0.49, 2.86, 4.19], [6.52, 9.03, 1.45], [3.16, 4.91, 1.43], [1.0, 2.78, 1.46], [3.04, 7.88, 1.67]], "Zn": [[2.77, 5.1, 8.05], [0.36, 6.51, 8.53], [7.37, 10.33, 2.52], [7.19, 7.91, 5.1], [1.89, 4.09, 0.26], [9.34, 9.6, 4.51], [9.82, 7.26, 2.45], [9.45, 1.82, 4.07], [8.91, 5.35, 0.23], [2.97, 7.5, 10.33], [10.26, 3.66, 8.63], [1.52, 9.81, 4.73], [8.67, 0.75, 9.49], [4.42, 9.45, 5.61], [10.24, 4.44, 3.38], [1.39, 1.04, 10.31], [4.11, 4.18, 3.09], [4.34, 1.98, 0.56], [0.1, 8.82, 9.97], [7.18, 4.1, 4.69], [0.01, 0.36, 7.34], [6.83, 2.9, 1.81], [9.61, 6.43, 5.47], [10.44, 10.2, 1.67], [7.76, 7.96, 0.38], [5.03, 8.13, 2.4], [2.81, 9.56, 8.27], [5.5, 9.76, 10.49], [5.36, 4.14, 7.49]]}}, "density": {"method": "The volume that VASP's r²SCAN+rVV10 gave after the learned potential's quench.", "known_error": "It was 4% from the measured density (root mean square) in 45 oxide glasses and dense films.", "g_per_cm3": 5.38}, "thermal_conductivity": {"method": "Calculated by the harmonic theory of Allen and Feldman, in r²SCAN+rVV10 without spin, by our plane-wave PAW DFT code. That relaxed the cell's atoms again at its volume, to 0.003 eV/Å, and found its force constants by perturbation theory, at 500 eV and Γ. They were interpolated to 4×4×4 wavevectors, with the long-ranged forces of the Born charges. A mode's diffusivity sums its couplings to the others by the heat flux, and we gave that sum's delta function a Gaussian's standard deviation of 0.99 meV, which is four spacings of the lower half of the modes. The modes have Bose–Einstein statistics, and the structure is frozen at every temperature. Anharmonicity, the long free paths of sound waves, any electrons' heat and a film's interfaces are left out.", "known_error": "It usually reads low, and it failed its check on films. For about 55 bulk oxide glasses at room temperature, it gave a median 0.8 of the measured value, and 0.65 to 1.1 for eight in ten. About a quarter of those were measured as diffusivities, which we multiplied by our own heat capacities. For 19 oxide and nitride films the median was 0.8 too, but that range was 0.5 to 1.6, and it predicted the changes between one laboratory's films no better than assuming none. In–Zn and In–Ga–Zn oxides read 0.45 to 0.75, and no oxide of Hf or Zr could be checked. Other temperatures are nearly unchecked, and the cold values can be much lower still, as Si₃N₄'s was at 100 K.", "at_300_k_w_per_m_k": 0.789, "along_x_y_and_z_at_300_k_w_per_m_k": [0.867, 0.78, 0.719], "by_temperature_w_per_m_k": {"100 K": 0.486, "150 K": 0.612, "200 K": 0.694, "250 K": 0.75, "300 K": 0.789, "400 K": 0.836, "500 K": 0.862, "600 K": 0.877}}, "dielectric_response": {"method": "Perturbation theory in r²SCAN+rVV10 by our DFT code, on a shifted 2×2×2 mesh, with the ions' part from the harmonic modes at Γ. One soft mode can dominate that part in a cell.", "known_error": "These weren't themselves checked against measurements. In 356 oxide cells both constants were a median 2% above those of a method in VASP, whose static constant erred by about 25% against measured oxides. That one was 1.6 to 1.8 times too high for five of nine films with much La or Zr, and only 0.4 to 0.6 of the four highest measured constants, those of Nb₂O₅, SrTa₂O₆, LaLuO₃ and a bismuth borate.", "electronic_dielectric_constant": 3.89, "static_dielectric_constant": 14.2, "mean_born_charges_e": {"Ga": 2.82, "O": -2.0, "Zn": 2.1}}, "run_times": ["r²SCAN+rVV10 relaxation, perturbation theory with a field and Allen–Feldman sums in our DFT code (98 atoms): 618 s on 16 vCPUs (AMD EPYC)."]}